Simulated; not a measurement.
{"formula": "SrSnTe2", "space_group": "P4/mmm", "property": "band gap under pressure", "method": {"name": "r²SCAN+rVV10, from cells of slightly less and more volume with the shape and atoms relaxed, at 0 K", "program": "dft", "known_error": "In our tests of r²SCAN on nine mostly stiff crystals without moments, the gap's dE/d ln V was on average 1.0 eV from the measured one and its dE/dP 7 meV per GPa, though a soft crystal's error per GPa can be many times that."}, "notes": ["The remaining notes are on the crystal's structure and ground state.", "The ground state's two gaps alone don't show whether spin–orbit coupling has inverted the bands.", "Without spin–orbit coupling, a narrow gap in r²SCAN+rVV10 of a compound of Sb, Te, Hg or Tl can be too wide as well as too narrow.", "With spin–orbit coupling a gap in r²SCAN+rVV10 is usually too narrow, unless the bands are inverted, so it needn't be nearer the real one than the gap without."], "caution": "Some of these results are doubtful; see the notes after them.", "structure": {"cell": {"a": 4.605, "c": 6.525}, "sites": [["Sr", "1a", 0, 0, 0], ["Sn", "1d", 0.5, 0.5, 0.5], ["Te", "1b", 0, 0, 0.5], ["Te", "1c", 0.5, 0.5, 0]], "relaxed_in": "r²SCAN+rVV10", "starting_structure": "a calculated one from the Open Quantum Materials Database"}, "values": {"gap_slope_with_pressure_meV_per_GPa": -52.6, "gap_slope_with_log_volume_eV": 2.16, "least_direct_gap_slope_with_log_volume_eV": 2.16, "hydrostatic_bulk_modulus_GPa": 41.1}, "ground_state": {"method": "r²SCAN+rVV10", "program": "dft", "energy_above_hull_meV_per_atom": 32, "band_gap_eV": 0.56, "band_gap_with_spin_orbit_eV": 0.32, "magnetic_order": "none"}, "notes_on_the_results": {"notes": ["With 2% less and more volume (steps of 0.02 in ln V), and the shape and atoms relaxed, the pressure changes by +0.86 and −0.79 GPa, which is a bulk modulus of 41.1 GPa. Each 1% of volume changes a by 0.33% and c by 0.34%.", "The r²SCAN+rVV10 gap changes by −44 meV when squeezed and by +43 meV when stretched, so dE/d ln V is 2.16 eV and dE/dP is −52.6 meV per GPa.", "The gap stays direct, so the least direct gap has nearly the same slope.", "Spin–orbit coupling may invert the bands, and these values, which leave it out, could then be far off."]}, "run_times": {"this_property": ["r²SCAN+rVV10 relaxation in a fixed cell, 5 runs (4 atoms, 256 k-points, 1 step): 7 to 15 s each on 4 vCPUs (Intel Xeon), summing to 43 s.", "r²SCAN+rVV10 single point with band energies, 3 runs (4 atoms, 150 k-points, bands at 42 k-points): 8 to 14 s each on 4 vCPUs (Intel Xeon), summing to 30 s.", "Together these used 4.9 vCPU-minutes."]}}